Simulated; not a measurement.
{"formula": "LaRh4Ge6", "space_group": "I-42m", "property": "optical response and colour of a metal", "method": {"name": "r²SCAN", "program": "dft", "known_error": "In our tests on 21 metals, its reflectance near 633 nm missed the measured one by 4 percentage points in the median, but by 19 to 28 in copper, TiN and AuAl₂, and in an earlier test by 38 in VN."}, "notes": ["The spectrum is that of independent particles, without local fields or spin–orbit coupling. The free electrons' damping isn't calculated, but taken as 0.1 eV. The transitions between bands are smeared by 0.1 eV, and their lifetimes, which would smooth peaks and dips, are left out.", "A reflectance is a flat surface's at normal incidence, and the colour is that of its mirror reflection in daylight. They and ε are means over polarisations. The film is free-standing and has that mean ε, and the sunlight is AM1.5G. The sphere is far smaller than the wavelength, and a value for a range is a mean over photon energy.", "r²SCAN misplaces the f levels of La, so the transitions from or to them are unreliable.", "The lowest plasmon is taken as the first energy at which ε₁ rises through zero with an ε₂ under 2, or under 5 if that zero is sharp. The strongest peak of energy loss can lie far higher. Over 8 eV ε₁ often grazes zero, so the plasmon can be many eV wide, and another zero could have counted. Its energy hasn't been tested against measurement."], "values": {"unscreened_plasma_energy_of_free_electrons_eV": 2.83, "least_unscreened_plasma_energy_over_polarisations_eV": 0.97, "polarisation_of_plasmon_and_onset": "across c", "lowest_plasmon_eV": 16.9, "interband_onset_eV": null, "reflectance_percent": {"450 nm": 50, "550 nm": 52, "633 nm": 50, "650 nm": 50}, "permittivity_at_633_nm": {"ε1": 15, "ε2": 21}, "interband_ε2": {"0.5 eV": 32, "0.75 eV": 16, "1 eV": 14, "1.25 eV": 14, "1.5 eV": 12, "2 eV": 21, "3 eV": 19, "5 eV": 10}, "colour_CIELAB": {"L*": 77, "a*": -3, "b*": 1, "C*": 3}, "sunlight_absorbed_by_an_opaque_piece_percent": 51, "daylight_through_a_10_nm_film_percent": 19, "width_of_hyperbolic_range_eV": 0.0, "absorption_of_a_small_sphere_in_water_um2_per_um3": {"400 to 700 nm": 9.9, "700 to 1350 nm": 3.9}, "mean_interband_ε2_from_800_to_2500_nm": 15}, "structure": {"cell": {"a": 6.638, "c": 8.938}, "sites": [["La", "2a", 0, 0, 0], ["Rh", "8i", 0.1768, 0.1768, 0.4071], ["Ge", "4c", 0, 0.5, 0], ["Ge", "8i", 0.1767, 0.1767, 0.6899]], "relaxed_in": "r²SCAN", "starting_structure": "a calculated one from the Open Quantum Materials Database"}, "ground_state": {"method": "r²SCAN", "program": "dft", "energy_above_hull_meV_per_atom": 44, "magnetic_order": "none"}, "notes_on_the_results": {"notes": ["The free electrons' plasma energy is 2.83 eV (3.4 across c and 1.0 along c). The plasmon is given for light polarised across c, where the crystal conducts best. That polarisation's ε₁ first rises through zero at 0.85 eV, but with an ε₂ of 20 that is too damped to count as a plasmon. The lowest zero that is sharp, or has little loss, is the plasmon at 16.90 eV.", "Up to 8 eV, the mean ε₂ of the transitions between bands has local peaks of 42 at 0.4 eV and 24 at 2.3 eV. For light polarised across c, the ε₂ of the transitions between bands is already over 1 at 0.3 eV, the lowest energy that is looked at, so no onset is given. A clear window, in which it stays under 1 just above the plasmon, is looked for only where the plasmon lies under 5 eV.", "At 633 nm, depending on the polarisation, it reflects 51% across c and 48% along c, a contrast of 2 points by the unrounded values.", "The absorption of a small sphere of it in water has no strong, clear peak between 0.5 and 5 eV, but rises to 50 μm² per μm³ by 5 eV. The sphere's plasmon needs ε₁ near −3.5 and a small ε₂.", "From 3.64 eV to 4.47 eV, ε₁ is negative for one polarisation and positive for another, and that is the widest of several such stretches. But to count as hyperbolic it has to be larger in size than ε₂ in both, and no such range is 0.05 eV wide. Within that stretch it comes nearest at 4.06 eV, where ε is −1.7 + 13i across c and 1.8 + 14i along c."]}, "run_times": {"this_property": ["r²SCAN single point with independent-particle optics (11 atoms, 7×7×7 k-mesh, 173 bands, k·p interpolation between the k-points): 92 s on 4 vCPUs (AMD EPYC)."]}}